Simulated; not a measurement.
{"formula": "Na2LiUSe4", "space_group": "Fmmm", "property": "effective masses", "method": {"name": "r²SCAN without spin–orbit coupling or phonons, as the bare bands' conductivity masses, averaged over each edge's carriers at 300 K", "program": "The DFT code and BoltzTraP2 26.3.1"}, "notes": ["A carrier's mass is the harmonic mean over directions.", "The distance to the next band is the least at one k-point, among the states within 0.1 eV of the edge.", "The moments are held in their order, which a real crystal may have lost at 300 K. Another order, even of nearly the same energy, can halve or double a heavy mass.", "In reality an actinide's 5f bands are much changed by spin–orbit coupling and by correlation, which are left out, so the figures for any edge that is made of them are only a rough guide.", "Coordinates of k are in the reciprocal axes of the conventional cell.", "The remaining notes are on the crystal's structure and ground state.", "A partly filled 5f shell has several states in r²SCAN, and a calculation can end in one that is up to 0.1 eV per atom above the lowest, with another gap and another ranking of the magnetic orders.", "The ground state's moments on uranium are the spins alone, without the orbital moments that spin–orbit coupling brings. The real moments on uranium, and their order, may be quite different, or they may vanish.", "r²SCAN puts the filled 5f levels of uranium too high and the empty ones too low, so the real gap may be much wider than r²SCAN's.", "With spin–orbit coupling a gap in r²SCAN is usually too narrow, so it needn't be nearer the real one than the gap without.", "r²SCAN can choose the wrong magnetic order, or give one to a crystal that really has none."], "caution": "Some of these results are doubtful; see the notes after them.", "structure": {"cell": {"a": 8.214, "b": 11.523, "c": 16.35}, "sites": [["Na", "8e", 0.25, 0.25, 0], ["Na", "8i", 0, 0, 0.1204], ["Li", "8f", 0.25, 0.25, 0.25], ["U", "8i", 0, 0, 0.3685], ["Se", "8d", 0.25, 0, 0.25], ["Se", "8g", 0.2747, 0, 0], ["Se", "16m", 0, 0.2306, 0.367]], "relaxed_in": "r²SCAN", "starting_structure": "a calculated one, made by putting other elements into a structure from the Materials Project or the Crystallography Open Database and relaxing it with the learned potential PET-OMat"}, "values": {"electron_mass_mₑ": 9.3, "electron_masses_by_direction_mₑ": {"along c": 6.0, "along a": 7.6, "along b": 40}, "electron_density_of_states_mass_mₑ": 7.1, "effective_density_of_conduction_states_at_300_K_per_cm3": 4.8e+20, "conduction_bottom_at": "zone-boundary point k = (0, 1, 1)", "distance_to_the_next_conduction_band_of_its_spin_eV": 0.01, "hole_mass_mₑ": 1.7, "hole_masses_by_direction_mₑ": {"along b": 1.4, "along c": 1.6, "along a": 2.4}, "hole_density_of_states_mass_mₑ": 2.3, "effective_density_of_valence_states_at_300_K_per_cm3": 8.9e+19, "valence_top_at": "near k = (0.73, 0, 0)", "distance_to_the_next_valence_band_of_its_spin_eV": 0.07}, "ground_state": {"method": "r²SCAN", "program": "dft", "energy_above_hull_meV_per_atom": 28, "magnetic_order": "antiferromagnetic"}, "notes_on_the_results": {"notes": ["The gap of these bands, 0.85 eV, is well under HSE06's, 1.66, so their edges may be other states than the real ones, or have other shapes."], "on_the_method": {"known_error": "We have no test on magnets or on bands as narrow as its electrons', whose masses depend strongly on the functional, and whose real carriers often hop as small polarons."}}, "run_times": {"this_property": ["r²SCAN single point with band energies, 5 runs (16 atoms, 135 k-points, spin-polarised): from 37 s (bands at 31 k-points) to 5.2 min (bands at 320 k-points) on 16 vCPUs (Intel Xeon), summing to 13 min.", "BoltzTraP2, band interpolation and Boltzmann transport (16 atoms, 14 bands, 428 irreducible k-points): 7 s on 4 vCPUs (AMD EPYC).", "Together these used 3.5 vCPU-hours."]}}